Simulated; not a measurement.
{"reaction": "AlMe2(SH) → AlMe2 + SH", "what": "Loss of SH from dimethyl(sulfanyl)aluminium as a radical, in the gas", "ligands": {"Me": "methyl", "SH": "sulfanyl"}, "about": "Each species is calculated as one uncharged molecule in vacuum, in its lowest form found, whatever its form in a real solid, liquid or vapour. Molecules are chosen to fill series, and some have never been made.", "series": ["Loss of SH from MMe2(SH) as a radical, in the gas", "Loss of X from AlMe2X as a radical, in the gas", "Loss of SH from Al(SH)Z2 as a radical, in the gas"], "method": {"program": "The DFT code, in Gaussian basis sets, with all electrons and scalar relativity (X2C).", "structures": "Shapes, conformers and spins were searched with the learned potential OrbMol-v2. The lowest few of each spin were then relaxed in PBE0-D3(BJ), which also gave the harmonic vibrations. That used x2c-TZVPPall on C and H, and the energies' basis on other atoms.", "energies": "Single points on those structures, each with a search for lower electronic states, in x2c-TZVPPall (quadruple zeta from K on) with added diffuse functions, and with no counterpoise correction. Open shells are unrestricted, and so is a singlet where that lowers it. Each species has the spin that is lowest in ωB97M-V, which is the main method. ωB97M(2) is a double hybrid.", "CCSD(T)": "On restricted Hartree–Fock orbitals, in x2c-TZVPPall, plus MP2's change on going to x2c-QZVPPall with added diffuse functions. Hf to Hg instead have cc-pwCVTZ-PP and cc-pwCVQZ-PP, with core potentials. The valence is correlated, with any shells just under it, and the rest is frozen. It isn't extrapolated to a complete basis.", "thermal_terms": "An ideal gas at 1 bar, of rigid rotors with PBE0-D3(BJ)'s unscaled harmonic vibrations. The entropy of modes under about 100 cm⁻¹ is damped by Grimme's formula. Only one conformer counts, so entropies and free energies of floppy molecules are rough. All the methods share these terms, and the spin–orbit shift.", "charges_and_bond_orders": "Intrinsic charges and spin populations come from the DFT code's own form of intrinsic atomic orbitals, and bond orders are Wiberg–Mayer indices in similar orbitals.", "spin_orbit_coupling": "Only degenerate radicals' first-order lowering is counted, from their PBE0 orbitals, or for a free atom from the DFT code's built-in PBE atom."}, "check_against_measurements": "This reaction counts as unchecked, as the check had too few cases like it. On 36 measured main-group bond enthalpies (nearly all to H, halogens or alkyls, and none of them to Ga or In), ωB97M-V is off by a mean of 10 kJ/mol (3.1%), and passes the marks that were set beforehand.", "check_of_the_search": "Of 139 random reactions that were searched again, with 2.5 times the effort and other random starts, 0 of 263 species and 2 of 32 saddles came out over 4 kJ/mol lower. The largest fall in a barrier was 41 kJ/mol (13%). The reaction enthalpies moved by a mean of 0.1 kJ/mol (0.04%). That leaves out 1 whose repeat hadn't ended.", "products_less_reactants": {"enthalpy_at_298_K_kJ_per_mol": {"ωB97M-V": 418.6, "PBE0-D3(BJ)": 400.1, "r²SCAN-D4": 398.8, "ωB97M(2)": 413.9, "CCSD(T)": 408.7}, "agreement": "The 5 values agree on its sign. They span 20 kJ/mol, or 5% of ωB97M-V's.", "its_parts_kJ_per_mol": {"ωB97M-V electronic energy": 429.6, "spin–orbit shift": -2.3, "PBE0-D3(BJ) zero-point energy": -12.6, "heating to 298 K": 4.0}, "PBE0-D3(BJ)_entropy_at_298_K_J_per_mol_K": 143, "ωB97M-V_Gibbs_energy_at_1_bar_kJ_per_mol": {"298 K": 376, "500 K": 347, "700 K": 318}, "D3(BJ)_dispersion's_part_of_PBE0's_value_kJ_per_mol": 5.5}, "the_broken_bond_in_PBE0-D3(BJ)": {"ligand": "SH", "distances_Å": {"Al–S": 2.196}, "bond_order": 1.06, "relaxed_force_constant_N_per_m": 208, "ligand's_intrinsic_charge_e": -0.29, "ligand's_Bader_charge_e": -0.79, "electronic_energy_to_part_the_unrelaxed_fragments_kJ_per_mol": 413, "their_relaxation_afterwards_kJ_per_mol": {"the rest": -3, "the ligand": 0}}, "ceilings_on_the_rate": {"method": "A rough ceiling, as no path was searched: the equilibrium constant, times the rate at which the two products would rejoin if every collision of hard spheres 5 Å across did so, and at most kT/h. A barrier to rejoining, a change of spin or the need to line up makes the real rate lower, perhaps by powers of ten. It's the forward rate alone, in the high-pressure limit, so a small molecule at a reactor's pressure can be far slower, and a surface far faster. The rates aren't checked against measurements, and an error of 10 kJ/mol changes one 8-fold at 300 °C. The methods share their entropies, whose error can be tenfold too, and isn't in the spread.", "200 °C": {"log10_of_the_rate_per_s": {"ωB97M-V": -28.8, "PBE0-D3(BJ)": -26.7, "r²SCAN-D4": -26.6, "ωB97M(2)": -28.3, "CCSD(T)": -27.7}, "spread_across_methods_in_powers_of_ten": 2.2, "in_ωB97M-V": {"set_by": "the products' parting", "ΔH_kJ_per_mol": 418, "log10_of_the_prefactor_of_exp(−ΔH/RT)_per_s": 17.4}}, "300 °C": {"log10_of_the_rate_per_s": {"ωB97M-V": -20.7, "PBE0-D3(BJ)": -19.0, "r²SCAN-D4": -18.9, "ωB97M(2)": -20.3, "CCSD(T)": -19.8}, "spread_across_methods_in_powers_of_ten": 1.8, "in_ωB97M-V": {"set_by": "the products' parting", "ΔH_kJ_per_mol": 418, "log10_of_the_prefactor_of_exp(−ΔH/RT)_per_s": 17.4}}, "400 °C": {"log10_of_the_rate_per_s": {"ωB97M-V": -15.1, "PBE0-D3(BJ)": -13.7, "r²SCAN-D4": -13.6, "ωB97M(2)": -14.7, "CCSD(T)": -14.3}, "spread_across_methods_in_powers_of_ten": 1.5, "in_ωB97M-V": {"set_by": "the products' parting", "ΔH_kJ_per_mol": 417, "log10_of_the_prefactor_of_exp(−ΔH/RT)_per_s": 17.3}}}, "species": [{"species": "AlMe2(SH)", "name": "dimethyl(sulfanyl)aluminium", "formula": "C2H7AlS", "spin": "singlet", "starts_relaxed": {"by the learned potential": 24, "by DFT, until clearly higher": 1}, "in_PBE0-D3(BJ)": {"bonds_to_the_centre": [{"ligand": "Me", "count": 2, "distances_Å": {"Al–C": 1.949}, "bond_order": 0.83, "relaxed_force_constant_N_per_m": 232, "ligand's_intrinsic_charge_e": -0.37}, {"ligand": "SH", "count": 1, "distances_Å": {"Al–S": 2.196}, "bond_order": 1.06, "relaxed_force_constant_N_per_m": 208, "ligand's_intrinsic_charge_e": -0.29}], "angles_degrees": {"C–Al–C": [125], "C–Al–S": [116, 119]}, "centre's_charge_e": {"intrinsic": 1.04, "Bader": 2.28}, "dipole_moment_D": 1.69, "highest_filled_level_eV": -7.48, "orbital_gap_eV": 6.91, "zero_point_energy_kJ_per_mol": 211.3, "entropy_at_298_K_J_per_mol_K": 364, "strongest_harmonic_infrared_bands_[cm⁻¹,km/mol]": [[607, 31], [681, 49], [735, 96], [748, 148], [1220, 48]], "atoms_Å": "Al 0.000 0.000 0.000; C 0.366 -0.721 -1.773; H -0.498 -1.250 -2.184; H 1.189 -1.442 -1.726; H 0.660 0.054 -2.484; C -1.281 -0.750 1.259; H -1.447 -0.103 2.123; H -2.247 -0.932 0.781; H -0.929 -1.716 1.634; S 1.122 1.757 0.691; H 1.832 1.876 -0.442"}}, {"species": "AlMe2", "name": "dimethylaluminium", "formula": "C2H6Al", "spin": "doublet", "⟨S²⟩_in_ωB97M-V": 0.751, "starts_relaxed": {"by the learned potential": 16, "by DFT, until clearly higher": 1}, "in_PBE0-D3(BJ)": {"bonds_to_the_centre": [{"ligand": "Me", "count": 2, "distances_Å": {"Al–C": 1.969}, "bond_order": 0.87, "relaxed_force_constant_N_per_m": 207, "ligand's_intrinsic_charge_e": -0.38}], "angles_degrees": {"C–Al–C": [118]}, "centre's_charge_e": {"intrinsic": 0.76, "Bader": 1.49}, "centre's_intrinsic_spin_population": 0.82, "dipole_moment_D": 0.43, "highest_filled_level_eV": -4.98, "orbital_gap_eV": 3.22, "zero_point_energy_kJ_per_mol": 182.5, "entropy_at_298_K_J_per_mol_K": 312, "strongest_harmonic_infrared_bands_[cm⁻¹,km/mol]": [[672, 60], [738, 74], [1185, 15], [3021, 20], [3096, 20]], "atoms_Å": "Al 0.000 0.000 0.000; C 1.318 0.238 1.444; H 0.907 0.658 2.362; H 1.767 -0.732 1.685; H 2.128 0.891 1.100; C 0.656 -0.666 -1.733; H 1.182 -1.616 -1.586; H -0.125 -0.820 -2.479; H 1.383 0.043 -2.143"}}, {"species": "SH", "name": "sulfanyl radical", "formula": "HS", "smiles": "[SH]", "spin": "doublet", "⟨S²⟩_in_ωB97M-V": 0.753}], "run_times": ["search over shapes, conformers and spins, with the learned potential OrbMol-v2, 3 runs (2 to 11 atoms): 11 to 33 s each on 4 vCPUs (AMD EPYC).", "PBE0-D3(BJ) relaxations and vibrations, in the DFT code, 3 runs (2 to 11 atoms): 5 to 56 s each on 4 vCPUs (AMD EPYC).", "single points in four functionals, with PBE0's charges and bond orders, in the DFT code, 3 runs (2 to 11 atoms): 8 to 47 s each on 4 vCPUs (AMD EPYC).", "CCSD(T) in a triple-zeta basis, and MP2 in a quadruple-zeta one, in the DFT code, 2 runs (9 to 11 atoms): 18 to 29 s each on 8 vCPUs (AMD EPYC).", "CCSD(T) in a triple-zeta basis, and MP2 in a quadruple-zeta one, in the DFT code (2 atoms): 4 s on 4 vCPUs (AMD EPYC).", "PBE0-D3(BJ) single points of the two unrelaxed fragments, in the DFT code (9 atoms): 7 s on 4 vCPUs (AMD EPYC)."]}